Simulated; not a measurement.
{"formula": "Ba3SrCa2S6", "space_group": "C2/m", "property": "electronic permittivity and Born charges", "method": {"name": "HSE06 perturbation theory, with the ions held, on the structure from r²SCAN+rVV10", "program": "dft", "known_error": "In our tests of HSE06 on 19 crystals without moments, the electronic permittivity was typically 2% from the measured one, and at worst 35% too low."}, "notes": ["The indices and the reflectance, at normal incidence, hold well below the gap and above the vibrations, and the polarisability is by Clausius and Mossotti's relation. A single permittivity is a mean over directions, and the single index and the reflectance follow from the mean electronic permittivity. The principal indices are listed lowest first, and the birefringence is their spread.", "Tensors have x along a and y in the plane of a and b, and a Born tensor is that of the atom at its site's listed position, with a row for each direction of the field. An element's sites are numbered in the structure's order.", "The structure's stability wasn't tested in HSE06.", "The remaining notes are on the crystal's structure and ground state.", "The gap in r²SCAN+rVV10 is typically 20 to 30% too narrow, by our tests."], "caution": "Some of these results are doubtful; see the notes after them.", "structure": {"cell": {"a": 7.446, "b": 12.893, "c": 7.492, "beta": 109.36}, "sites": [["Ba", "2a", 0, 0, 0], ["Ba", "4g", 0, 0.3343, 0], ["Sr", "2d", 0, 0.5, 0.5], ["Ca", "4h", 0, 0.167, 0.5], ["S", "4i", 0.2341, 0, 0.726], ["S", "8j", 0.2463, 0.3293, 0.727]], "relaxed_in": "r²SCAN+rVV10", "starting_structure": "a calculated one from the Alexandria database"}, "values": {"electronic_permittivity": 4.4, "refractive_index": 2.1, "principal_refractive_indices": [2.092, 2.093, 2.105], "birefringence": 0.012, "reflectance_below_the_gap": 0.125, "electronic_polarisability_Å3_per_formula_unit": 43.0, "electronic_permittivity_tensor": [[4.38, 0, 0], [0, 4.38, 0], [0, 0, 4.43]], "born_charges_e": [{"site": "Ba1", "mean": 2.57, "tensor": [[2.48, 0, -0.07], [0, 2.55, 0], [-0.06, 0, 2.69]]}, {"site": "Ba2", "mean": 2.57, "tensor": [[2.53, 0, 0.04], [0, 2.49, 0], [0.03, 0, 2.69]]}, {"site": "Sr", "mean": 2.38, "tensor": [[2.44, 0, 0], [0, 2.45, 0], [0, 0, 2.26]]}, {"site": "Ca", "mean": 2.34, "tensor": [[2.37, 0, 0], [0, 2.37, 0], [0, 0, 2.29]]}, {"site": "S1", "mean": -2.47, "tensor": [[-2.46, 0, 0], [0, -2.46, 0], [0, 0, -2.5]]}, {"site": "S2", "mean": -2.46, "tensor": [[-2.45, 0.01, 0], [0, -2.45, 0], [0, 0, -2.48]]}]}, "ground_state": {"method": "r²SCAN+rVV10", "program": "dft", "energy_above_hull_meV_per_atom": 43, "magnetic_order": "none"}, "notes_on_the_results": {"notes": ["Those differ slightly, which adds to the error of any difference between the runs, and can by itself fail a check.", "The field's k-mesh was a little too coarse. So HSE06's response is corrected by two thirds of the change that r²SCAN shows from that mesh to a converged one, since HSE06's electronic permittivity changed by about that share in our tests. Uncorrected, the mean electronic permittivity is 4.35."]}, "run_times": {"this_property": ["HSE06 single point (12 atoms, 16 k-points): 10 s on 16 vCPUs (Intel Xeon).", "HSE06 DFPT permittivity and Born charges with their ground state (12 atoms, 16 k-points): 9.6 min on 16 vCPUs (Intel Xeon).", "r²SCAN DFPT permittivity and Born charges with their ground state (12 atoms, 16 k-points): 49 s on 16 vCPUs (Intel Xeon).", "r²SCAN DFPT permittivity and Born charges with their ground state (12 atoms, 60 k-points, further k-points of its own for the field's response): 30 s on 16 vCPUs (Intel Xeon).", "Together these used 2.9 vCPU-hours."]}}